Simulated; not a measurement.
{"formula": "Rb2SeBr6", "space_group": "Fm-3m", "property": "Bader charges", "method": {"name": "r²SCAN+rVV10, with Bader's analysis of the density", "program": "our DFT code", "known_error": "In our tests on over 100 crystals, our DFT code's and VASP's mean charges of an element differed by 0.01 e in the median, and by about 0.3 e at most, in perchlorates, where our DFT code's match a calculation with all the electrons."}, "notes": ["A Bader charge is not an oxidation state: in a salt it's usually smaller, and in an alloy it also counts how the atoms share the space.", "Our own script averages the atoms' charges, and gives any maximum of the density on a bond between two like atoms of a non-metal or metalloid to those atoms.", "The remaining notes are on the crystal's structure and ground state.", "The gap of a halide in r²SCAN+rVV10 is typically 25 to 35% too narrow, by our tests."], "values": {"mean_charges_e": {"Rb": 0.87, "Se": 0.87, "Br": -0.43}, "mean_basin_volumes_Å3": {"Rb": 28.4, "Se": 15.6, "Br": 35.7}}, "structure": {"cell": {"a": 10.466}, "sites": [["Rb", "8c", 0.25, 0.25, 0.25], ["Se", "4a", 0, 0, 0], ["Br", "24e", 0.2464, 0, 0]], "relaxed_in": "r²SCAN+rVV10", "starting_structure": "a calculated one from the Alexandria database"}, "ground_state": {"method": "r²SCAN+rVV10", "program": "our DFT code", "energy_above_hull_meV_per_atom": 0, "magnetic_order": "none"}, "run_times": {"this_property": ["Our DFT code, r²SCAN+rVV10 single point with Bader charges (9 atoms, 5×5×5 k-mesh): 21 s on 4 vCPUs (Intel Xeon)."]}}